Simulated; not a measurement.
{"title": "Selective deposition: binding and first reactions of Hacac [acetylacetone (enol)] on amorphous SiO₂ with 4.1 OH per nm²", "notation": "A star marks what is bound to the surface. acac is acetylacetonato.", "series": [{"series": "Selective deposition: Hacac [acetylacetone (enol)] on each surface", "what_changes": "the surface"}, {"series": "Selective deposition: each inhibitor on amorphous SiO₂ with 4.1 OH per nm²", "what_changes": "the inhibitor"}], "method": {"slab": "The slab was cut from a glass that the learned potential PET-MAD-S 1.6 quenched from the melt, and that r²SCAN+rVV10 relaxed to zero stress. Its lower part is held, and the cut bonds there are capped with H or OH. That potential chose which silanols to condense, and annealed the top, and r²SCAN+rVV10 then chose among several forms. For this record DFT relaxed all but the 34 held atoms of the slab's 101 (Si₂₉H₁₂O₆₀), in a periodic cell of 12.05 by 12.04 Å at 91° (1.45 nm²) that is 32.5 Å high.", "dft": "Plane-wave PAW DFT, with a cutoff of 540 eV (around which the plane waves fade out), the Γ point alone, Gaussian smearing of 0.01 eV and a dipole correction. Each gas is one molecule in a box, at the same cutoff. Structures were converged on r²SCAN+rVV10's own forces, to 0.03 eV/Å unless a doubt says otherwise, by our optimiser, in which a learned potential only chooses the next point. Each energy is then a single point with a search for lower electronic states, magnetic ones included. The values in HSE06-D3(BJ), optB88-vdW, rev-vdW-DF2 and ωB97M-V are such single points on r²SCAN+rVV10's structures, and not those methods' own minima or saddles.", "search_for_poses": "Poses of the whole molecule were proposed by the learned potential PET-MAD-S 1.6.0 and another learned potential, from 240 starts and by brief heating. DFT relaxed 6 of the lowest. The bound state is the lowest that stayed whole, of those and of the reactions' own starts, and a lower one may exist.", "search_for_reactions": "The sorts of reaction were chosen by rule, from the molecule's groups and the face's sites. Each was searched with the potential PET-MAD (PET-MAD-S 1.6, learned from r²SCAN without spin), with D3(BJ) added, from many docked starts at a few sites of each kind and from the lowest poses, by climbing from half-made bonds and by driving them. A second search with a learned potential proposed further paths. DFT followed the likeliest paths of the likeliest sorts, going by their tops and by how firmly their products are held. A product is its own path's, and a lower one may lie at another site. A saddle has a negative curvature in DFT, and was followed down on both sides. No barrier was searched for between the gas, the bound state and a path's own start. A lower path, or another reaction altogether, may exist.", "warnings": "The optimiser's points go through the program's interface for dynamics, which can warn of a trajectory's energy whenever the search jumps to an unrelated structure. A real change of electronic state at a given structure shows against its single point, and is then listed as a doubt.", "states": "All of these are r²SCAN+rVV10's, unless a key names another method. An atom's number is its place in the cell, and a bonded neighbour is any atom within about 1.3 times the sum of the covalent radii, which at a saddle can be a mere contact. Energies count from the surface before the step, with any arriving gas far away. An imaginary wavenumber is from DFT's curvature along a direction that the optimiser's model gave, so its size is a lower limit. A slab's gap and edges are those of the whole thin slab at its k-points, surface states and underside included, so they aren't the material's own. Where a molecule has no bound empty level, its LUMO is a state of its box. The dipole is the whole cell's, and is positive where its positive end is on top. Lists of vibrations hold the other atoms still, and so can give a smaller imaginary one. Positions are those of the molecule and the atoms that hold it, with the vacuum along +z."}, "known_errors": ["This method's transition states missed our check against measurements: r²SCAN+rVV10 put 18 of 19, mostly of small molecules on silicon and metals, lower against the gas than experiments do, and was off by 0.38 eV on average (76% of their mean size, or 3.7 decades in a rate at 250 °C), and rev-vdW-DF2 by 0.30 eV (59%). A second check judged r²SCAN+rVV10's mean errors by pass marks that we fixed beforehand. Its measurements are mostly of small molecules, and its desorptions mostly of weakly bound ones, near 200 K. The 55 free-energy barriers to desorption from metals were 22% off, mostly too high, which passes, but is no better than guessing one value for all (rev-vdW-DF2 was 30% off, mostly too low, and misses). Without Au and Ag r²SCAN+rVV10's error is 32%, which would miss. The 31 on bare oxides and graphite were 18% off, which passes (rev-vdW-DF2 was 29% off, and misses). The 20 prefactors of desorption were 1.5 decades off, mostly too high, which only just passes, but is no better than guessing one value for all. The 16 free-energy barriers to a first reaction on metals were 26% off, mostly too low, which misses (rev-vdW-DF2 was 26% off, mostly too low, and misses). The 14 free-energy barriers to a layer's decomposition on metals were 51% off, mostly too high, which misses, and is no better than guessing one value for all (rev-vdW-DF2 was 50% off, and misses). The worst was four times too high, in a perfect layer that left its fragments no free site, and 3 more layers gave no value. The 10 chances that a precursor reacts at a collision were 4.2 decades off, too high in 8, which misses, and is no better than guessing one value for all (rev-vdW-DF2 was 4.0 decades off, too high in 8, and misses). About half of those references are our estimates from the dose that saturates a face, whereas the calculation is for its best site. The 12 chances that H₂ or CH₄ reacts at a collision with a metal were 1.6 decades off, too high in 12, which passes (rev-vdW-DF2 was 1.0 decades off, too high in 10, and passes). The 43 full layers' densities were 27% off, which misses. On metals the outcome was right for 42 of 43 molecules that react on heating, and 18 of 27 that leave whole, which misses. Another 5 of its slowest cases hadn't ended. No rate was checked for a precursor of Mo, Ru or Hf, on a native oxide, or for any precursor on a layer.", "In r²SCAN+rVV10, 39 bound states moved by 0.02 eV on average (1% of the binding), and by 0.2 eV at most. The tops of 34 fastest reactions moved by 0.11 eV (11% of the barrier): four were lower by 0.1 to 0.5 eV, and three were higher, the worst by 0.8 and 1.2 eV. Once a slower reaction's top fell by 0.5 eV, which made it the fastest. Both searches share their potentials and their rules for sites, so they can miss the same path.", "Outside the rates, energies are electronic ones, extrapolated to no smearing, with no zero-point, thermal or entropy terms and no spin–orbit coupling. They hold for this slab and coverage, and the slab's size wasn't varied for this case.", "The face is one ideal slab, without steps, defects or impurities other than any that its description names, and it carries one such molecule in each cell.", "These are calculated steps on ideal slabs, and no forecast of whether or where a film grows, even where the methods agree. A rule that we built on such steps called 22 of 50 published cases of selective deposition rightly (44%), where always saying “no selectivity” gets 25.", "The SiO₂ slab isn't in its lowest form. The values here count from the slab as it was prepared, unless they say otherwise."], "doubts": ["This is one patch of 1.5 nm² of one glass, whose sites differ from each other and from other patches'. It has strained small rings, and hollows about 5 Å deep."], "binding": {"value": {"quantity": "adsorption energy, which is negative where it binds. With its sign turned it's the barrier to desorption, if none lies in the way of adsorption", "eV": {"r²SCAN+rVV10": -1.15, "HSE06-D3(BJ)": -1.18, "optB88-vdW": -1.32, "rev-vdW-DF2": -1.07, "ωB97M-V": -1.15}, "agreement": "The slab's 5 methods with dispersion agree on the sign, and span 0.25 eV, or 22% of r²SCAN+rVV10's value."}, "relaxed_poses_above_the_lowest_in_r²SCAN+rVV10_eV": "0.00, 0.00, 0.01, 0.17, 0.23, 0.40. These are the relaxations' own energies, before any search for a lower magnetic state.", "held_by": "1 hydrogen bond between its O and the face's H", "shortest_distances_Å": {"its O to the face's H": 1.67}, "states": {"the surface alone": {"bonded_neighbours_Å": {"Si62": "O49 1.63, O68 1.63, O89 1.63, O56 1.63", "H93": "O92 0.96"}, "bader_charges_e": {"Si62": 3.35, "H93": 0.61}, "gap_eV": {"r²SCAN+rVV10": 6.22, "HSE06-D3(BJ)": 7.34}, "band_edges_from_the_vacuum_eV": {"r²SCAN+rVV10": {"highest_filled": -8.15, "lowest_empty": -1.93}, "HSE06-D3(BJ)": {"highest_filled": -9.09, "lowest_empty": -1.75}}, "dipole_e_Å": -0.49}, "the free molecule": {"bonded_neighbours_Å": {"O104": "C103 1.25", "O108": "H116 1.03, C106 1.32"}, "bader_charges_e": {"O104": -1.2, "O108": -1.2}, "homo_lumo_gap_eV": {"r²SCAN+rVV10": 4.08, "HSE06-D3(BJ)": 4.96}}, "the bound molecule": {"bonded_neighbours_Å": {"Si62": "O68 1.63, O49 1.63, O89 1.64, O56 1.64", "H93": "O92 0.98", "O104": "C103 1.27", "O108": "H116 1.04, C106 1.32"}, "bader_charges_e": {"Si62": 3.35, "H93": 0.66, "O104": -1.22, "O108": -1.22, "sum over the atoms from the gas": 0.05}, "gap_eV": {"r²SCAN+rVV10": 3.93, "HSE06-D3(BJ)": 4.79}, "dipole_e_Å": -0.38}}, "vibrations": {"method": "r²SCAN+rVV10, harmonic, with imaginary wavenumbers written as negative", "moving_atoms": "C5H9O2", "zero_point_energy_less_the_reactants_eV": 0.05, "wavenumbers_per_cm": [3210, 3199, 3153, 3151, 3096, 3090, 3028, 3025, 2448, 1694, 1590, 1517, 1474, 1457, 1454, 1443, 1385, 1379, 1313, 1303, 1199, 1089, 1045, 1035, 1026, 1019, 1017, 959, 939, 834, 760, 656, 646, 558, 533, 427, 405, 276, 193, 171, 140, 126, 101, 89, 65, 56, 51, 28]}, "positions_Å": "O49 13.44 6.79 11.29; O56 13.77 4.58 12.62; Si62 13.25 6.12 12.77; O68 11.75 6.11 13.41; O89 14.03 7.22 13.69; O92 11.22 0.81 15.81; H93 11.95 1.47 15.87; C102 14.69 0.76 16.52; C103 14.44 2.16 16.08; O104 13.24 2.54 15.88; C105 15.52 3.08 15.92; C106 15.26 4.40 15.63; C107 16.31 5.43 15.44; O108 14.01 4.82 15.48; H109 15.73 0.46 16.36; H110 14.01 0.08 16.02; H111 14.47 0.70 17.59; H112 16.54 2.75 16.06; H113 16.34 5.73 14.39; H114 16.08 6.32 16.01; H115 17.29 5.05 15.72; H116 13.46 3.94 15.56"}, "reactions": [{"sort": "condensation of its O–H with the face's O–H group", "equation": "OH* + Hacac → acac* + H₂O", "reacting_bonds": {"where_the_path's_search_began": "in place of an OH bonded to one Si, with the acid's other O binding", "bonds_to_form": ["H116–O100", "Si79–O104"], "bonds_to_break": ["O108–H116", "Si79–O100"]}, "outcome": "One saddle was found on the path.", "doubts": ["Some of these results are doubtful; see the notes after them."], "values": [{"quantity": "barrier, from the bound molecule to the highest saddle", "eV": {"r²SCAN+rVV10": 1.35, "HSE06-D3(BJ)": 1.45, "optB88-vdW": 1.5, "rev-vdW-DF2": 1.36, "ωB97M-V": 1.43}, "agreement": "The slab's 5 methods with dispersion span 0.15 eV, or 11% of r²SCAN+rVV10's value."}, {"quantity": "energy of the highest saddle, from the reactants apart", "eV": {"r²SCAN+rVV10": 0.2, "HSE06-D3(BJ)": 0.27, "optB88-vdW": 0.18, "rev-vdW-DF2": 0.3, "ωB97M-V": 0.28}, "agreement": "The slab's 5 methods with dispersion agree on the sign, and span 0.12 eV, or 60% of r²SCAN+rVV10's value."}, {"quantity": "reaction energy with all the products on the surface, from the reactants apart", "eV": {"r²SCAN+rVV10": -0.11, "HSE06-D3(BJ)": 0.03, "optB88-vdW": -0.13, "rev-vdW-DF2": 0.08, "ωB97M-V": -0.16}, "agreement": "The slab's 5 methods with dispersion disagree on the sign, and span 0.24 eV, or 218% of r²SCAN+rVV10's value."}, {"quantity": "reaction energy with the by-product in the gas, from the reactants apart", "eV": {"r²SCAN+rVV10": 0.42, "HSE06-D3(BJ)": 0.36, "optB88-vdW": 0.32, "rev-vdW-DF2": 0.45, "ωB97M-V": 0.33}, "agreement": "The slab's 5 methods with dispersion agree on the sign, and span 0.13 eV, or 31% of r²SCAN+rVV10's value."}, {"quantity": "desorption energy of the by-product, which includes the surface's relaxation afterwards, with no barrier searched for", "eV": {"r²SCAN+rVV10": 0.53, "HSE06-D3(BJ)": 0.33, "optB88-vdW": 0.45, "rev-vdW-DF2": 0.36, "ωB97M-V": 0.49}, "agreement": "The slab's 5 methods with dispersion agree on the sign, and span 0.20 eV, or 38% of r²SCAN+rVV10's value."}], "notes": ["Where two minima follow each other on the path, the saddle between them wasn't located. They can differ in conformation or in bonding."], "states": [{"state": "the path's start", "is": "a minimum", "energy_eV": -0.75, "lengths_Å": {"H116–O100": 3.24, "Si79–O104": 4.15, "O108–H116": 1.02, "Si79–O100": 1.62}, "bonded_neighbours_Å": {"Si79": "O70 1.61, O100 1.62, O80 1.64, O68 1.65", "O100": "H101 0.96, Si79 1.62", "O104": "C103 1.26", "O108": "H116 1.02, C106 1.33", "H116": "O108 1.02"}, "bader_charges_e": {"Si79": 3.34, "O100": -1.44, "O104": -1.22, "O108": -1.21, "H116": 0.65, "sum over the atoms from the gas": 0.06}, "gap_eV": {"r²SCAN+rVV10": 4.02, "HSE06-D3(BJ)": 4.89}, "dipole_e_Å": 0.12}, {"state": "intermediate 1", "is": "a minimum", "energy_eV": 0.01, "lengths_Å": {"H116–O100": 1.58, "Si79–O104": 2.01, "O108–H116": 1.01, "Si79–O100": 1.68}}, {"state": "the saddle", "is": "a saddle", "energy_eV": 0.2, "lengths_Å": {"H116–O100": 1.07, "Si79–O104": 1.77, "O108–H116": 1.37, "Si79–O100": 1.82}, "angles_deg": {"O108–H116–O100": 175, "Si79–O100–H116": 118, "O100–Si79–O104": 78}, "imaginary_wavenumber_per_cm": 70, "bonded_neighbours_Å": {"Si79": "O70 1.62, O80 1.68, O68 1.72, O104 1.77, O100 1.82", "O100": "H101 0.96, H116 1.07, Si79 1.82", "O104": "C103 1.29, Si79 1.77", "O108": "C106 1.27", "H116": "O100 1.07"}, "bader_charges_e": {"Si79": 3.35, "O100": -1.35, "O104": -1.39, "O108": -1.23, "H116": 0.68}, "gap_eV": {"r²SCAN+rVV10": 3.76, "HSE06-D3(BJ)": 4.6}, "dipole_e_Å": 0.26}, {"state": "the path's end", "is": "a minimum", "energy_eV": -0.11, "lengths_Å": {"H116–O100": 0.97, "Si79–O104": 1.65, "O108–H116": 2.0, "Si79–O100": 2.73}, "bonded_neighbours_Å": {"Si79": "O70 1.60, O68 1.64, O80 1.64, O104 1.65", "O100": "H101 0.96, H116 0.97", "O104": "C103 1.33, Si79 1.65", "O108": "C106 1.24", "H116": "O100 0.97"}, "bader_charges_e": {"Si79": 3.35, "O100": -1.22, "O104": -1.42, "O108": -1.21, "H116": 0.62}, "gap_eV": {"r²SCAN+rVV10": 3.8, "HSE06-D3(BJ)": 4.86}, "dipole_e_Å": 0.03}, {"state": "the surface after the step", "is": "a minimum", "lengths_Å": {"Si79–O104": 1.64}, "bonded_neighbours_Å": {"Si79": "O70 1.60, O80 1.63, O68 1.63, O104 1.64", "O104": "C103 1.34, Si79 1.64", "O108": "C106 1.23"}, "bader_charges_e": {"Si79": 3.34, "O104": -1.42, "O108": -1.19}, "gap_eV": {"r²SCAN+rVV10": 3.82, "HSE06-D3(BJ)": 4.99}, "band_edges_from_the_vacuum_eV": {"r²SCAN+rVV10": {"highest_filled": -6.08, "lowest_empty": -2.26}, "HSE06-D3(BJ)": {"highest_filled": -6.87, "lowest_empty": -1.87}}, "dipole_e_Å": 0.07}, {"state": "the leaving gas", "is": "a molecule of H₂O", "lengths_Å": {"H116–O100": 0.96}, "bonded_neighbours_Å": {"O100": "H116 0.96, H101 0.96", "H116": "O100 0.96"}, "bader_charges_e": {"O100": -1.14, "H116": 0.57}, "homo_lumo_gap_eV": {"r²SCAN+rVV10": 7.22, "HSE06-D3(BJ)": 7.97}}], "vibrations_at_its_top": {"method": "r²SCAN+rVV10, harmonic, with imaginary wavenumbers written as negative", "moving_atoms": "C5H10O3Si", "zero_point_energy_less_the_reactants_eV": 0.04, "wavenumbers_per_cm": [3781, 3299, 3200, 3146, 3145, 3104, 3097, 3039, 3032, 2004, 1627, 1595, 1547, 1475, 1473, 1465, 1452, 1389, 1381, 1374, 1292, 1226, 1182, 1066, 1054, 1044, 1035, 1027, 973, 949, 877, 816, 708, 692, 675, 657, 637, 572, 550, 549, 527, 438, 414, 409, 369, 293, 231, 181, 166, 151, 127, 112, 73, 64, 41, 21, -30]}, "positions_Å": {"the saddle": "O68 11.76 6.23 13.39; O70 9.72 7.06 14.82; Si79 11.20 6.43 15.00; O80 12.26 7.68 15.40; O100 10.92 4.63 14.92; H101 11.16 4.17 14.11; C102 12.21 7.33 18.37; C103 11.80 6.01 17.81; O104 11.11 6.00 16.72; C105 12.09 4.83 18.47; C106 11.79 3.53 18.01; C107 12.11 2.36 18.89; O108 11.26 3.24 16.89; H109 12.54 7.24 19.40; H110 11.38 8.04 18.29; H111 13.02 7.74 17.76; H112 12.58 4.90 19.43; H113 12.73 1.65 18.34; H114 12.60 2.65 19.81; H115 11.18 1.83 19.13; H116 11.05 4.06 15.82", "the surface after the step": "O68 11.76 6.08 13.50; O70 9.69 7.20 14.74; Si79 11.21 6.70 14.91; O80 12.16 7.94 15.39; C102 10.54 7.03 17.89; C103 10.83 5.66 17.36; O104 11.26 5.56 16.09; C105 10.66 4.56 18.12; C106 10.92 3.20 17.70; C107 10.33 2.10 18.53; O108 11.57 2.94 16.68; H109 10.22 6.98 18.92; H110 9.77 7.53 17.30; H111 11.43 7.66 17.82; H112 10.27 4.71 19.12; H113 10.82 1.15 18.34; H114 10.37 2.34 19.60; H115 9.27 2.01 18.26"}, "notes_on_the_results": {"doubts": ["Intermediate 1 lies 0.76 eV above the path's start. No path up to it was converged, so a higher saddle may lie there."]}}, {"sort": "scission of its O–H bond", "equation": "Hacac → acac* + H*, by O–H scission, opening one of the face's Si–O bonds", "reacting_bonds": {"where_the_path's_search_began": "with the molecule's H brought to an O atom bonded to two Si, and its O to a Si atom bonded to four O, across the bond between those", "bonds_to_form": ["H116–O89", "O108–Si62"], "bonds_to_break": ["O108–H116", "O89–Si62"]}, "outcome": "One saddle was found on the path.", "values": [{"quantity": "barrier, from the bound molecule to the highest saddle", "eV": {"r²SCAN+rVV10": 1.42, "HSE06-D3(BJ)": 1.43, "optB88-vdW": 1.42, "rev-vdW-DF2": 1.42, "ωB97M-V": 1.42}, "agreement": "The slab's 5 methods with dispersion span 0.01 eV, or 1% of r²SCAN+rVV10's value."}, {"quantity": "energy of the highest saddle, from the reactants apart", "eV": {"r²SCAN+rVV10": 0.27, "HSE06-D3(BJ)": 0.25, "optB88-vdW": 0.1, "rev-vdW-DF2": 0.36, "ωB97M-V": 0.27}, "agreement": "The slab's 5 methods with dispersion agree on the sign, and span 0.26 eV, or 96% of r²SCAN+rVV10's value."}, {"quantity": "reaction energy with all the products on the surface, from the reactants apart", "eV": {"r²SCAN+rVV10": -0.96, "HSE06-D3(BJ)": -0.96, "optB88-vdW": -1.0, "rev-vdW-DF2": -0.66, "ωB97M-V": -1.05}, "agreement": "The slab's 5 methods with dispersion agree on the sign, and span 0.39 eV, or 41% of r²SCAN+rVV10's value."}], "states": [{"state": "the saddle", "is": "a saddle", "energy_eV": 0.27, "lengths_Å": {"H116–O89": 1.14, "O108–Si62": 1.96, "O108–H116": 1.27, "O89–Si62": 1.82}, "angles_deg": {"O108–H116–O89": 131, "Si62–O89–H116": 83, "H116–O108–Si62": 74, "O89–Si62–O108": 71}, "imaginary_wavenumber_per_cm": 759, "bonded_neighbours_Å": {"Si62": "O68 1.62, O56 1.64, O49 1.66, O89 1.82, O108 1.96", "O89": "H116 1.14, Si75 1.66, Si62 1.82", "O108": "C106 1.35, Si62 1.96", "H116": "O89 1.14"}, "bader_charges_e": {"Si62": 3.34, "O89": -1.57, "O108": -1.33, "H116": 0.64, "sum over the atoms from the gas": -0.05}, "gap_eV": {"r²SCAN+rVV10": 3.85, "HSE06-D3(BJ)": 4.78}, "dipole_e_Å": -0.58}, {"state": "the path's end", "is": "a minimum", "energy_eV": -0.96, "lengths_Å": {"H116–O89": 0.97, "O108–Si62": 1.63, "O108–H116": 3.21, "O89–Si62": 3.35}, "bonded_neighbours_Å": {"Si62": "O56 1.59, O68 1.60, O108 1.63, O49 1.64", "O89": "H116 0.97, Si75 1.62", "O108": "C106 1.35, Si62 1.63", "H116": "O89 0.97"}, "bader_charges_e": {"Si62": 3.36, "O89": -1.52, "O108": -1.45, "H116": 0.66, "sum over the atoms from the gas": -0.13}, "gap_eV": {"r²SCAN+rVV10": 3.94, "HSE06-D3(BJ)": 4.83}, "dipole_e_Å": -0.68}]}], "rates": {"about": "Rates are by transition-state theory, from each named method's energies on r²SCAN+rVV10's structures, with a value for each temperature. The spread is the range of the methods' logarithms. rev-vdW-DF2 and optB88-vdW are close kin, so their agreement shows little. Gases are ideal, with their translation, rigid rotation, symmetry number and spin. Calculated vibrations are r²SCAN+rVV10's harmonic ones, of the whole molecule and of the surface's light atoms that it engages. A small imaginary one counts as real, and any under 50 cm⁻¹ is raised to that. Estimated vibrations come from a rule of ours, which turns a gas's rigid motions into soft vibrations and is fitted to calculated ones, so their prefactors are only typical ones. On 919 calculated states, most of them outside that fit, it misses the free energy's thermal part by 12% on average (about 13-fold in a rate at 280 °C), and by far more with bulky ligands, so it's shifted to match a like calculated state where there is one. Every site is taken to cover 0.2 nm², to match the calculated one, to ignore its neighbours and to trap each molecule that strikes it while it's empty. Desorption follows from that by detailed balance. “At once” marks a constant over kT/h, about 10¹³ s⁻¹, where this theory fails and no spread is given. A reaction's rate is how fast an unreacted site is converted for good, if that were its only reaction. A product can fall back until its by-product leaves, or until a further step uses it up, which is assumed to take a second. Only the time that a site spends unreacted is counted, so a rate can exceed that step's. The rate includes the wait for a molecule, so it can't exceed the collisions, and methods that all reach that limit may still differ on the barrier. Tunnelling, other conformers and a weakly bound molecule's free gliding are left out, so the spread isn't the whole error. These are single steps on an ideal face, and not rates of growth.", "celsius": [150, 250, 350, 450], "gas_pressure_Pa": 10, "log10_collisions_with_a_site_per_second": [4.4, 4.4, 4.3, 4.3], "the_whole_molecule": {"vibrations": "calculated", "entropy_of_adsorption_J_per_mol_K_at_250_C_and_1_bar": -190, "desorption": {"log10_prefactor_per_second_at_250_C": 18.1, "arrhenius_activation_energy_eV_at_250_C": {"r²SCAN+rVV10": 1.06, "rev-vdW-DF2": 0.97, "optB88-vdW": 1.23, "HSE06-D3(BJ)": 1.09, "ωB97M-V": 1.05}, "log10_rate_constant_per_second": {"r²SCAN+rVV10": [5.5, 7.9, 9.5, 10.7], "rev-vdW-DF2": [6.5, 8.7, 10.2, 11.3], "optB88-vdW": [3.5, 6.3, 8.2, 9.5], "HSE06-D3(BJ)": [5.1, 7.6, 9.3, 10.5], "ωB97M-V": [5.5, 7.9, 9.6, 10.7], "spread": [3.0, 2.4, 2.0, 1.8]}}, "log10_share_of_sites_taken_if_it_did_not_react": {"r²SCAN+rVV10": [-1.1, -3.5, -5.2, -6.4], "rev-vdW-DF2": [-2.1, -4.4, -5.9, -7.0], "optB88-vdW": [0.0, -1.9, -3.8, -5.2], "HSE06-D3(BJ)": [-0.8, -3.3, -5.0, -6.2], "ωB97M-V": [-1.2, -3.6, -5.2, -6.4], "spread": [2.1, 2.5, 2.1, 1.8]}}, "reactions": [{"equation": "OH* + Hacac → acac* + H₂O", "vibrations": "calculated", "over_its_transition_state_from_the_bound_molecule": {"log10_prefactor_per_second_at_250_C": 11.8, "arrhenius_activation_energy_eV_at_250_C": {"r²SCAN+rVV10": 1.34, "rev-vdW-DF2": 1.35, "optB88-vdW": 1.48, "HSE06-D3(BJ)": 1.43, "ωB97M-V": 1.41}, "log10_rate_constant_per_second": {"r²SCAN+rVV10": [-4.1, -1.1, 1.0, 2.5], "rev-vdW-DF2": [-4.2, -1.2, 0.9, 2.4], "optB88-vdW": [-5.9, -2.5, -0.2, 1.5], "HSE06-D3(BJ)": [-5.2, -2.0, 0.2, 1.8], "ωB97M-V": [-5.0, -1.8, 0.4, 2.0], "spread": [1.8, 1.4, 1.2, 1.0]}}, "log10_reverse_rate_constant_per_second": {"r²SCAN+rVV10": [9.1, 9.7, 10.0, 10.3], "rev-vdW-DF2": [10.2, 10.5, 10.8, 10.9], "optB88-vdW": [9.0, 9.6, 10.0, 10.3], "HSE06-D3(BJ)": [9.9, 10.3, 10.6, 10.8], "ωB97M-V": [7.5, 8.4, 9.0, 9.4], "spread": [2.7, 2.1, 1.8, 1.5]}, "desorption_of_its_by_product": {"log10_prefactor_per_second_at_250_C": 16.0, "arrhenius_activation_energy_eV_at_250_C": {"r²SCAN+rVV10": 0.41, "optB88-vdW": 0.33, "ωB97M-V": 0.37}, "log10_rate_constant_per_second": {"r²SCAN+rVV10": [11.2, 12.1, 12.7, 13.2], "rev-vdW-DF2": ["at once", "at once", "at once", "at once"], "optB88-vdW": [12.1, 12.8, "at once", "at once"], "HSE06-D3(BJ)": ["at once", "at once", "at once", "at once"], "ωB97M-V": [11.6, 12.5, 13.0, "at once"]}}, "log10_chance_that_a_colliding_molecule_reacts_before_it_leaves": {"r²SCAN+rVV10": [-9.6, -9.0, -8.5, -8.2], "rev-vdW-DF2": [-10.8, -9.9, -9.3, -8.9], "optB88-vdW": [-9.3, -8.8, -8.4, -8.0], "HSE06-D3(BJ)": [-10.4, -9.6, -9.1, -8.6], "ωB97M-V": [-10.5, -9.7, -9.2, -8.7], "spread": [1.5, 1.1, 0.9, 0.9]}, "log10_rate_per_site_per_second_if_it_were_the_only_reaction": {"r²SCAN+rVV10": [-5.2, -4.6, -4.2, -3.9], "rev-vdW-DF2": [-6.4, -5.6, -5.0, -4.6], "optB88-vdW": [-5.9, -4.4, -4.0, -3.7], "HSE06-D3(BJ)": [-6.0, -5.2, -4.7, -4.3], "ωB97M-V": [-6.1, -5.4, -4.8, -4.4], "spread": [1.2, 1.2, 1.0, 0.9]}}, {"equation": "Hacac → acac* + H*, by O–H scission, opening one of the face's Si–O bonds", "note": "By r²SCAN+rVV10 at 250 °C its product mostly falls back, so its rate rests on the assumed further step, and would be higher if that is quicker.", "vibrations": "calculated and estimated", "over_its_transition_state_from_the_bound_molecule": {"log10_prefactor_per_second_at_250_C": 12.0, "arrhenius_activation_energy_eV_at_250_C": {"r²SCAN+rVV10": 1.34, "rev-vdW-DF2": 1.34, "optB88-vdW": 1.34, "HSE06-D3(BJ)": 1.35, "ωB97M-V": 1.33}, "log10_rate_constant_per_second": {"r²SCAN+rVV10": [-3.9, -0.9, 1.2, 2.7], "rev-vdW-DF2": [-3.9, -0.9, 1.2, 2.7], "optB88-vdW": [-3.9, -0.9, 1.2, 2.7], "HSE06-D3(BJ)": [-4.0, -1.0, 1.1, 2.6], "ωB97M-V": [-3.9, -0.8, 1.2, 2.7], "spread": [0.1, 0.2, 0.1, 0.1]}}, "log10_reverse_rate_constant_per_second": {"r²SCAN+rVV10": [-1.4, 1.4, 3.3, 4.6], "rev-vdW-DF2": [1.1, 3.4, 4.9, 6.1], "optB88-vdW": [0.1, 2.5, 4.2, 5.5], "HSE06-D3(BJ)": [-1.2, 1.6, 3.4, 4.8], "ωB97M-V": [-2.5, 0.5, 2.5, 4.0], "spread": [3.6, 2.9, 2.4, 2.1]}, "log10_rate_of_first_reaching_its_product_per_site_per_second": {"r²SCAN+rVV10": [-5.0, -4.4, -4.0, -3.7], "rev-vdW-DF2": [-6.0, -5.3, -4.7, -4.3], "optB88-vdW": [-4.0, -2.8, -2.6, -2.5], "HSE06-D3(BJ)": [-4.8, -4.2, -3.8, -3.6], "ωB97M-V": [-5.0, -4.4, -4.0, -3.7], "spread": [2.0, 2.5, 2.1, 1.8]}, "log10_rate_per_site_per_second_if_it_were_the_only_reaction": {"r²SCAN+rVV10": [-5.0, -5.8, -7.3, -8.3], "rev-vdW-DF2": [-7.2, -8.6, -9.7, -10.4], "optB88-vdW": [-4.3, -5.3, -6.9, -8.0], "HSE06-D3(BJ)": [-4.9, -5.8, -7.3, -8.3], "ωB97M-V": [-5.0, -5.0, -6.5, -7.7], "spread": [2.9, 3.6, 3.2, 2.7]}}]}, "run_times": ["placing of the adsorbate's starts, by geometry alone: 3 s on 4 vCPUs (AMD EPYC).", "relaxations with a learned potential, and not DFT, 2 runs (116 atoms): 1 to 75 s each on one shared H100.", "anneals by molecular dynamics, and relaxations with a learned potential, and not DFT, 3 runs (113 to 116 atoms): 46 to 62 s each on one shared H100.", "search for poses with the learned potential PET-MAD-S 1.6.0 and D3 (116 atoms): 1,412 s on 16 vCPUs (AMD EPYC).", "r²SCAN+rVV10 relaxation, with the learned potential PET-MAD choosing the steps, 13 runs (101 to 116 atoms): 36 to 146 s each on 16 vCPUs (AMD EPYC).", "r²SCAN+rVV10 single point, with a search for lower electronic states, 15 runs (101 to 116 atoms): 45 to 103 s each on 16 vCPUs (AMD EPYC, Intel Xeon).", "r²SCAN+rVV10 relaxation of a molecule in the DFT code, with the learned potential PET-MAD choosing the steps, 2 runs (3 to 15 atoms): 16 to 41 s each on 8 vCPUs (AMD EPYC).", "r²SCAN+rVV10 single point of a molecule in the DFT code, with a search for lower electronic states, 2 runs (3 to 15 atoms): 12 to 29 s each on 8 vCPUs (AMD EPYC).", "search for the step's paths with the learned potential PET-MAD and D3(BJ), 2 runs (116 atoms): 4,691 to 5,006 s each on 16 vCPUs (AMD EPYC, Intel Xeon).", "search for the step's paths with the learned potential PET-MAD and D3(BJ) (116 atoms): 3,274 s on 32 vCPUs (Intel Xeon).", "first guesses at the step's saddles with the learned potential PET-MAD and D3(BJ), 2 runs (116 atoms): 548 to 594 s each on 16 vCPUs (AMD EPYC).", "searches for saddles and their ends with a learned potential, and not DFT, 6 runs (116 atoms): 42 to 450 s each on one shared H100.", "turning groups about their bonds, with no energies, 2 runs: 2 s each on 4 vCPUs (Intel Xeon).", "checks of the proposed structures with the learned potential PET-MAD and D3(BJ), 2 runs (116 atoms): 255 to 343 s each on 8 vCPUs (AMD EPYC).", "r²SCAN+rVV10 search for saddles and their ends in the DFT code, with the learned potential PET-MAD choosing the steps, 2 runs (116 atoms): 937 to 1,286 s each on 16 vCPUs (AMD EPYC).", "rev-vdW-DF2 single point of a molecule in the DFT code, with a search for lower electronic states, 2 runs (3 to 15 atoms): 9 to 19 s each on 8 vCPUs (AMD EPYC).", "optB88-vdW single point of a molecule in the DFT code, with a search for lower electronic states, 2 runs (3 to 15 atoms): 17 to 19 s each on 8 vCPUs (AMD EPYC, Intel Xeon).", "HSE06-D3(BJ) single point of a molecule in the DFT code, with a search for lower electronic states, 2 runs (3 to 15 atoms): 10 to 25 s each on 8 vCPUs (AMD EPYC).", "ωB97M-V single point of a molecule in the DFT code, with a search for lower electronic states, 2 runs (3 to 15 atoms): 51 to 61 s each on 8 vCPUs (AMD EPYC, Intel Xeon).", "rev-vdW-DF2 single point, with a search for lower electronic states, 2 runs (101 to 116 atoms): 30 to 36 s each on 16 vCPUs (AMD EPYC).", "optB88-vdW single point, with a search for lower electronic states, 2 runs (101 to 116 atoms): 29 to 38 s each on 16 vCPUs (AMD EPYC).", "HSE06-D3(BJ) single point, with a search for lower electronic states, 2 runs (101 to 116 atoms): 13 to 16 s each on one H200.", "ωB97M-V single point, with a search for lower electronic states, 2 runs (101 to 116 atoms): 31 to 33 s each on one H200.", "rev-vdW-DF2 single points on 3 structures in the DFT code, with a search for lower electronic states (116 atoms): 143 s on 16 vCPUs (AMD EPYC).", "optB88-vdW single points on 3 structures in the DFT code, with a search for lower electronic states (116 atoms): 110 s on 16 vCPUs (AMD EPYC).", "HSE06-D3(BJ) single points on 3 structures in the DFT code, with a search for lower electronic states (116 atoms): 42 s on one H200.", "ωB97M-V single points on 3 structures in the DFT code, with a search for lower electronic states (116 atoms): 109 s on one H200.", "rev-vdW-DF2 single points on 4 structures in the DFT code, with a search for lower electronic states (116 atoms): 172 s on 16 vCPUs (AMD EPYC).", "optB88-vdW single points on 4 structures in the DFT code, with a search for lower electronic states (116 atoms): 148 s on 16 vCPUs (AMD EPYC).", "HSE06-D3(BJ) single points on 4 structures in the DFT code, with a search for lower electronic states (116 atoms): 55 s on one H200.", "ωB97M-V single points on 4 structures in the DFT code, with a search for lower electronic states (116 atoms): 127 s on one H200.", "r²SCAN+rVV10 force constants by finite differences in the DFT code, 14 runs (101 to 116 atoms): 108 to 1,061 s each on 16 vCPUs (AMD EPYC, Intel Xeon).", "r²SCAN+rVV10 force constants by finite differences in the DFT code, 2 runs (3 to 15 atoms): 52 to 761 s each on 8 vCPUs (AMD EPYC, Intel Xeon)."]}